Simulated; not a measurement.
{"material": "amorphous Ge₂₁Te₆₅S₁₄", "family": "selector and phase-change alloys", "design": {"base": "Te", "second": "S", "second_percent": 14, "third": "Ge", "third_percent": 21, "fourth": null, "fourth_percent": 0}, "nominal_atomic_percent": {"Ge": 21.0, "S": 14.0, "Te": 65.0}, "method": "One cell of this glass, which learned potentials quenched from the melt and DFT then relaxed. One cell's values scatter about the glass's. The melts were cooled under a load, which was chosen to bring six trial glasses near their measured densities. So fast a quench leaves more disorder than a real glass has, and the composition may really crystallise or unmix. VASP then calculated the cells in r²SCAN+rVV10 at one k-point, without spin. A cell counts as relaxed if no force is over 0.15 eV/Å. A learned potential proposes how the ions follow a strain or a field, and directions in which it slides are pinned. That can leave one cell's modulus a fifth too high. The moduli are Voigt's averages, an upper bound. Neighbours are counted within 0.4 Å of the sum of their covalent radii but not across four-membered rings, and their means are over the atoms. The mean bond length averages each kind of bond's median. The formation energy is from the elements' crystals and molecules, whose runs had their own cutoff and k-meshes, with no correction. The electrons' responses are plain r²SCAN's. The spectrum is of independent electrons on a finer mesh, with the empty bands raised by HSE06's shift. Tauc's line is fitted where α is 100,000 to 400,000 per cm. The index is at 1550 nm, from that spectrum alone. The index leaves out the defects' absorption, below the Tauc gap or under 0.25 eV in r²SCAN. A nearly gapless cell's index can be a fifth from the others'.", "check_against_measurements": {"summary": "Against measurements on chalcogenide films and glasses, this method's mean error, and its root-mean-square error in a change, were: density 3% low and 4% (32 cases, and 1 with no value); Young's modulus 14% low and 20% (32 cases); index 7% high and 11% (18 cases); dielectric constant κ 4% high and 24% (8 cases, and 2 with no value); Tauc gap 22% low and 29% (27 cases). Over amorphous materials of all sorts, they were 1% high and 2% for 50 bond lengths, and 1% high and 13% for 53 coordination numbers. Between like materials the Tauc gap did no better than predicting no change. There were too few cases to judge dielectric constant κ. No formation energy or thermal conductivity was compared.", "properties": {"density": {"bar": "met", "least_change_taken_as_resolved": "10%"}, "Young's modulus": {"bar": "missed, with an error in a change of 20%, against a bar of 13% and 44% for predicting no change", "least_change_taken_as_resolved": "22%"}, "refractive index": {"bar": "missed, with an error in a change of 11%, against a bar of 3.5% and 22% for predicting no change", "least_change_taken_as_resolved": "13%"}, "mean bond length": {"bar": "missed, with an error in a change of 2.7% among films, against a bar of 2% and 22% for predicting no change", "least_change_taken_as_resolved": "4%"}, "mean coordination number": {"bar": "missed, with an error in a change of 13% (15% among films), against a bar of 10% and 69% for predicting no change", "least_change_taken_as_resolved": "17%"}}, "failed": {"Tauc gap, between like materials": "an error in a change of 29%, against a bar of 9% and 24% for predicting no change"}}, "atoms_in_the_cell": {"Ge": 21, "S": 14, "Te": 65}, "density_g_per_cm3": 5.0, "youngs_modulus_gpa": 19.49, "mean_coordination": 2.48, "mean_bond_length_angstrom": 2.597, "formation_energy_ev_per_atom": 0.0, "bulk_modulus_gpa": 15.172, "shear_modulus_gpa": 7.578, "failures": [], "structure_from_the_learned_potential": {"cubic_cell_side_angstrom": 15.007, "positions_angstrom": {"Ge": [[3.225, 4.427, 2.839], [13.226, 3.782, 4.28], [3.685, 10.366, 5.085], [14.939, 4.491, 1.215], [10.331, 9.43, 5.871], [13.302, 1.559, 9.907], [11.129, 4.427, 10.404], [3.364, 5.929, 0.882], [10.945, 6.553, 4.283], [4.015, 1.551, 9.427], [1.142, 8.382, 6.122], [5.682, 0.812, 6.055], [11.574, 2.614, 1.231], [9.097, 10.244, 14.523], [4.593, 1.136, 12.812], [3.03, 13.621, 11.085], [5.249, 4.62, 5.545], [1.966, 14.305, 14.312], [5.87, 3.714, 14.991], [12.388, 11.25, 13.465], [4.479, 12.537, 7.982]], "S": [[11.418, 4.594, 5.31], [1.518, 12.94, 12.556], [2.209, 0.362, 9.95], [3.274, 8.814, 6.652], [12.846, 1.979, 3.007], [2.555, 1.35, 13.637], [10.683, 11.839, 14.778], [3.919, 4.469, 14.244], [4.872, 2.619, 11.172], [5.006, 14.086, 12.029], [6.263, 1.605, 14.231], [14.015, 5.458, 3.064], [3.151, 5.399, 4.825], [3.211, 11.857, 9.738]], "Te": [[13.451, 5.502, 11.035], [7.419, 3.741, 8.533], [12.576, 8.483, 4.908], [9.422, 3.841, 2.121], [3.703, 8.395, 12.184], [9.881, 3.054, 12.241], [10.402, 0.273, 4.479], [9.532, 11.337, 4.275], [6.542, 10.93, 7.789], [8.55, 14.344, 12.485], [7.775, 2.442, 6.179], [0.235, 13.748, 2.825], [8.773, 7.302, 5.535], [9.044, 13.479, 6.094], [9.609, 8.388, 12.725], [4.884, 7.994, 1.236], [5.862, 14.794, 8.544], [8.768, 0.236, 2.148], [9.288, 1.079, 10.393], [6.701, 5.497, 11.861], [10.581, 6.347, 1.711], [14.718, 14.988, 0.411], [14.585, 9.861, 9.492], [0.99, 6.576, 0.058], [1.518, 2.616, 2.13], [11.553, 2.82, 8.419], [3.301, 9.611, 14.633], [8.563, 9.138, 1.873], [13.46, 0.457, 6.024], [6.526, 11.17, 1.951], [1.573, 7.616, 9.595], [3.757, 13.049, 0.748], [14.764, 10.541, 6.86], [14.893, 2.897, 6.068], [3.981, 5.694, 9.593], [13.098, 3.794, 14.513], [14.145, 14.545, 8.467], [7.833, 5.319, 14.361], [0.338, 6.345, 7.487], [12.348, 8.689, 13.064], [12.039, 7.926, 9.023], [12.842, 12.491, 3.24], [6.978, 11.653, 14.123], [5.667, 3.306, 2.665], [3.264, 3.319, 7.681], [9.706, 6.471, 9.718], [9.173, 12.219, 10.883], [10.846, 0.342, 0.288], [3.011, 12.756, 5.906], [10.57, 10.182, 8.356], [0.13, 3.352, 10.523], [14.659, 11.062, 14.734], [12.551, 12.711, 11.256], [6.2, 10.031, 4.76], [1.061, 7.891, 3.584], [13.392, 10.042, 1.934], [5.982, 6.253, 7.739], [1.953, 10.432, 3.109], [4.166, 0.145, 2.572], [3.186, 1.408, 5.582], [6.542, 11.328, 10.642], [6.773, 5.854, 3.498], [6.418, 8.294, 11.58], [12.923, 0.318, 12.194], [6.373, 14.121, 4.212]]}}, "structure_relaxed_by_dft": {"cubic_cell_side_angstrom": 15.052, "positions_angstrom": {"Ge": [[3.228, 4.406, 2.836], [13.248, 3.763, 4.409], [3.642, 10.608, 5.016], [14.989, 4.587, 1.389], [10.486, 9.501, 5.955], [13.059, 1.227, 9.845], [11.4, 4.369, 9.97], [3.389, 5.939, 0.884], [11.051, 6.615, 4.379], [3.904, 1.605, 9.443], [1.185, 8.568, 6.042], [5.905, 0.873, 6.202], [11.552, 2.826, 1.264], [9.21, 10.117, 14.626], [4.407, 1.169, 12.841], [2.93, 13.678, 11.031], [5.268, 4.745, 5.615], [1.881, 14.313, 14.35], [5.829, 3.608, 15.022], [12.534, 11.012, 13.569], [4.5, 12.682, 8.002]], "S": [[11.433, 4.63, 5.407], [1.466, 12.967, 12.543], [2.113, 0.279, 9.725], [3.198, 9.234, 6.747], [12.82, 2.064, 2.999], [2.358, 1.331, 13.646], [10.872, 11.591, 14.964], [3.903, 4.438, 14.297], [4.508, 2.751, 11.257], [4.898, 14.213, 11.978], [6.058, 1.466, 14.315], [14.147, 5.498, 3.314], [3.027, 5.255, 4.859], [3.229, 11.907, 9.718]], "Te": [[13.709, 5.142, 10.85], [7.399, 3.738, 8.941], [12.755, 8.461, 5.126], [9.42, 4.071, 2.199], [3.851, 8.3, 12.06], [10.424, 3.116, 12.097], [10.819, 0.247, 4.541], [9.614, 11.352, 4.28], [6.558, 11.08, 7.826], [8.603, 13.785, 12.955], [7.907, 2.544, 6.439], [15.03, 13.988, 2.798], [8.887, 7.424, 5.596], [9.233, 13.528, 6.038], [9.678, 8.269, 12.777], [4.94, 8.004, 1.064], [5.866, 14.935, 8.717], [8.961, 0.449, 2.378], [8.357, 1.815, 10.743], [6.645, 5.47, 11.851], [10.704, 6.535, 1.76], [14.564, 14.896, 0.233], [14.713, 10.262, 9.222], [1.008, 6.597, 0.105], [1.5, 2.622, 2.089], [11.529, 2.496, 8.19], [3.485, 9.671, 14.43], [8.571, 9.013, 1.928], [14.126, 0.103, 6.015], [6.579, 11.115, 2.222], [1.75, 7.836, 9.501], [3.72, 13.115, 0.737], [14.738, 10.728, 6.518], [15.029, 2.715, 6.041], [3.997, 5.911, 9.506], [13.154, 4.061, 14.691], [13.872, 14.119, 8.678], [7.879, 5.056, 14.284], [0.348, 6.589, 7.466], [12.385, 8.43, 13.283], [12.33, 8.324, 9.227], [12.691, 12.565, 3.234], [7.161, 11.744, 14.193], [5.681, 3.285, 2.661], [3.32, 3.423, 7.672], [10.022, 6.474, 9.635], [9.428, 12.105, 10.914], [10.833, 0.528, 0.326], [3.124, 13.024, 5.869], [10.623, 10.296, 8.447], [0.044, 2.764, 10.501], [14.753, 10.879, 14.934], [12.52, 12.538, 11.396], [6.017, 9.7, 4.615], [1.401, 7.996, 3.539], [13.467, 10.035, 2.169], [5.785, 6.664, 7.534], [1.874, 10.633, 3.078], [4.181, 0.071, 2.705], [3.44, 1.479, 5.577], [6.652, 11.386, 10.585], [6.612, 5.896, 3.33], [6.587, 8.294, 11.469], [11.797, 0.369, 12.005], [6.576, 14.184, 4.358]]}}, "run_times": ["melt and quench on a learned NEP in LAMMPS, and an anneal on PET-MAD-S 1.6, 6 runs (100 atoms): 758 to 999 s each on 4 vCPUs (AMD EPYC).", "r²SCAN+rVV10 relaxation in VASP, 6 runs (100 atoms): 791 to 1,543 s each on 16 vCPUs (AMD EPYC, Intel Xeon).", "r²SCAN response to a field in VASP, 2 runs (100 atoms): 1,945 to 5,964 s each on 16 vCPUs (AMD EPYC, Intel Xeon).", "r²SCAN+rVV10 force constants in VASP, 2 runs (100 atoms): 683 to 957 s each on 16 vCPUs (AMD EPYC, Intel Xeon).", "r²SCAN+rVV10 elastic constants in VASP, 6 runs (100 atoms): 761 to 2,133 s each on 16 vCPUs (AMD EPYC, Intel Xeon).", "HSE06 levels in VASP, 4 runs (100 atoms): 114 to 328 s each on 16 vCPUs (AMD EPYC, Intel Xeon).", "r²SCAN optical spectrum in VASP, 4 runs (100 atoms): 483 to 916 s each on 16 vCPUs (AMD EPYC, Intel Xeon).", "r²SCAN response to a field in VASP, with no result, 2 runs: 166 to 12,648 s each on 16 vCPUs (AMD EPYC)."]}